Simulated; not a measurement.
{"film": "amorphous In–Ga oxide (In:Ga = 3:1)", "defect": "one added H", "method": "Plane-wave PAW DFT in VASP 6.6.1, with the potentials In_d, Ga_d_GW, Zn, O and H, at 450 eV, in a periodic amorphous cell of about 72 metal atoms, made self-consistent at the one k-point (¼, ¼, ¼). Each run begins with a rough one in PBEsol, which in a charged cell gives a BRMIX warning, as it starts from neutral atoms. Every run is a single point at a structure that r²SCAN relaxed in our DFT code, in a cell that a learned potential had quenched. A defect's structure is a minimum from a search about one site. It needn't be the lowest there, nor its charge the stable one. The cell has one defect for about 100 O, and a uniform background cancels any charge. Its O are matched to the perfect film's by the least movement, which also names any vacant site, and a distance from the defect is from the nearest of that site and its H. r²SCAN and LAK are meta-GGAs, and HSE06 is a screened hybrid. A quadrupole coupling, as NMR sees it, is C_Q = eQV_zz/h, where V_zz is the largest principal value in size of the electric field gradient at the nucleus, with the atoms at rest and no spin. η is that tensor's asymmetry, from 0 to 1, and near 1 the sign of C_Q means little. Q is 2.85783 for ²H, −25.58 for ¹⁷O, 772 for ¹¹⁵In, 107 for ⁷¹Ga and 122 for ⁶⁷Zn, in mb (Pyykkö, Mol. Phys. 116, 1328, 2018), the last good to 8%. The cores are frozen, so their polarisation is left out. The atoms described are any H, any hydroxyl's O, the nearest metal to any H on metal and, where electrons are trapped, the nearby metal or pair of metals whose spheres gain most s electrons in r²SCAN. Beside an H, those must also match the metals that hold the electrons in our DFT code. If that leaves no O or no metal, the most changed one is added, which is that within 4 Å whose 1s level the defect moves most, up or down. In, Ga and Zn count as bonded to O within 2.65, 2.35 and 2.5 Å, and to H within 2.45, 2.2 and 2.25, and H to O within 1.3.", "film's_making": "The film is modelled by 8 cubic, periodic and stoichiometric cells of 180 atoms, with no surface and no hydrogen of their own. A learned potential cooled each from a melt, at 10 K/ps from 1,900 to 700 K, at no pressure. r²SCAN relaxed the cells to zero pressure, though a cube keeps a shear stress of about 1 GPa, and aged them: it put a vacancy (neutral, and +2) or a proton at each O, or a hydride beside each metal atom, relaxed, undid that and relaxed again, and kept any form that was over 0.04 eV lower with no O–O or metal–metal bond. A wider search can still find lower ones. A sputtered or ALD film isn't made so, and its structure may differ.", "known_errors": "Against PySCF's r²SCAN with all electrons in 11 small molecules, the gradients at In, Ga and Zn were on average 10 to 12% too small with the usual potentials, and 2 to 4% with semicore ones, which free the next s and p shells. With either they were about 4% too small at O, and 3% too large at H. In four cells of amorphous InGaZnO₄, semicore potentials raised In's by 10%, Ga's by 9% and Zn's by 4%. No value here is corrected for that. In five defects' cells with the usual potentials, a cutoff of 600 eV or four k-points moved an element's in r²SCAN by under 1% on average. No larger cell was tried, and no second code has repeated a film.", "lab_check": "Against seven measured couplings of Zn, Ga and O in crystalline oxides and hydroxides, r²SCAN's median miss was 20%, which misses our bar of 15%, LAK's 20% and HSE06's 18%. r²SCAN's were 20 to 26% too small at three Ga, 43% at the one Zn, and up to 17% too large at three O. With semicore potentials, which we tried afterwards, its median miss was 18%. We found none at In or H, or in a film.", "series": "Quadrupole couplings: added H atoms in amorphous In–Ga oxide (In:Ga = 3:1)", "cell": {"name": "cell 8, site 91", "atoms_with_no_defect": "In54 Ga18 O108", "side_Å": 13.25, "film's_density_g/cm³": 6.51}, "charge": "+1", "hydrogen_is": "a hydroxyl", "atoms_within_4_Å_of_the_defect_or_described_below,_by_their_numbers_in_this_cell,_xyz_in_Å": "H 180: 0.00 0.00 0.00; O 135: -0.46 0.37 0.81; O 140: 0.72 -0.64 -1.43; Ga 61: -2.38 -0.09 0.26; In 44: 0.52 -0.68 2.47; In 26: 1.63 1.19 -1.84; O 173: -2.14 -1.54 -0.88; O 145: -0.63 -2.32 1.46; O 177: 1.32 2.55 -0.27; O 96: -2.33 1.69 -0.35; In 0: -0.69 2.80 0.36; In 29: 1.76 -2.45 -0.64; O 91: 2.15 -1.75 1.36; In 6: -0.85 -1.69 -2.55; O 103: 0.01 1.98 -3.04; O 87: 2.29 0.51 2.83; O 115: -3.12 -0.30 1.97; O 172: -0.02 -3.42 -1.46; In 27: -1.44 -3.51 0.00; O 179: -0.72 0.46 3.84; O 167: 3.69 1.37 0.24; O 80: 3.58 -1.46 -1.02", "nuclei": [{"nucleus": "²H of atom 180", "is": "a hydroxyl's H", "neighbours_(and_how_many_O_each_metal_has)": "nearest O at 1.000 and 1.73 Å; its O has Ga at 2.05 Å (5 O), In at 2.20 Å (6 O), In at 2.47 Å (5 O)", "C_Q_MHz": {"r²SCAN": 0.194, "LAK": 0.192, "HSE06": 0.194}, "η": {"r²SCAN": 0.04, "LAK": 0.04, "HSE06": 0.04}}, {"nucleus": "¹⁷O of atom 135", "is": "a hydroxyl's O", "neighbours_(and_how_many_O_each_metal_has)": "Ga at 2.05 Å (5 O), In at 2.20 Å (6 O), In at 2.47 Å (5 O); H at 1.000 Å", "from_the_defect_Å": 1.0, "in_the_perfect_film": "Ga at 1.94 Å (5 O), In at 2.17 Å (6 O), In at 2.26 Å (5 O), In at 2.26 Å (5 O)", "moved_from_there_Å": 0.68, "in_the_perfect_film_in_r²SCAN": {"C_Q_MHz": 1.9, "η": 0.88}, "C_Q_MHz": {"r²SCAN": -4.45, "LAK": -4.77, "HSE06": -4.42}, "η": {"r²SCAN": 0.72, "LAK": 0.65, "HSE06": 0.74}}, {"nucleus": "¹¹⁵In of atom 0", "is": "the most changed metal within 4 Å", "neighbours": "O at 2.05, 2.11, 2.11, 2.12 and 2.47 Å; nearest metal Ga at 3.35 Å", "from_the_defect_Å": 2.91, "in_the_perfect_film": "O at 2.07, 2.14, 2.14, 2.14 and 2.26 Å; nearest metal Ga at 3.24 Å", "moved_from_there_Å": 0.09, "in_the_perfect_film_in_r²SCAN": {"C_Q_MHz": 198, "η": 0.71}, "C_Q_MHz": {"r²SCAN": 229, "LAK": 227, "HSE06": 242}, "η": {"r²SCAN": 0.68, "LAK": 0.68, "HSE06": 0.7}}], "other_atoms_within_4_Å": {"columns": "the atom (and its neighbours), its distance from the defect in Å, C_Q in MHz in the perfect film in r²SCAN, the same here in r²SCAN, LAK and HSE06, and η here in r²SCAN", "rows": ["O 140 (In3) 1.73 5.40 3.88 3.60 4.13 0.72", "Ga 61 (5 O) 2.40 14.1 14.6 15.1 15.3 0.41", "In 44 (6 O) 2.61 106 71 71 76 0.61", "In 26 (4 O) 2.73 219 221 217 234 0.67", "O 173 (In3Ga) 2.78 -2.98 -2.85 -2.74 -2.95 0.48", "O 145 (In3) 2.81 4.97 4.85 4.45 5.17 0.59", "O 177 (In2Ga) 2.89 6.20 6.29 5.83 6.53 0.42", "O 96 (In2Ga) 2.90 4.35 4.79 4.33 5.11 0.36", "In 29 (6 O) 3.09 -134 -164 -162 -172 0.64", "O 91 (In3Ga) 3.09 1.59 1.44 1.47 1.40 0.59", "In 6 (6 O) 3.17 127 150 148 155 0.34", "O 103 (In2Ga) 3.63 5.96 5.82 5.34 6.11 0.32", "O 87 (In3) 3.68 1.98 1.78 -1.68 1.88 0.98", "O 115 (InGa2, was In2Ga2) 3.70 -4.12 4.69 4.44 4.88 0.85", "O 172 (In3Ga) 3.72 2.32 2.22 2.14 2.25 0.42", "In 27 (5 O) 3.79 -115 -122 -121 -128 0.23", "O 179 (In4) 3.93 2.07 2.96 2.74 3.13 0.33", "O 167 (In2Ga) 3.94 4.13 3.83 3.44 4.14 0.12", "O 80 (In2Ga) 4.00 3.29 3.46 3.26 3.61 0.61"]}, "run_times": ["r²SCAN ground state, with core levels and field gradients, in VASP, 2 runs (180 to 181 atoms): 496 to 670 s each on 16 vCPUs (AMD EPYC, Intel Xeon).", "LAK ground state, with core levels and field gradients, in VASP (181 atoms): 909 s on 16 vCPUs (AMD EPYC).", "HSE06 ground state, with core levels and field gradients, in VASP (181 atoms): 2,307 s on 16 vCPUs (AMD EPYC)."]}